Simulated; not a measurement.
{"material": "β-Al₁.₂₅Ga₀.₇₅O₃/β-Al₁.₅In₀.₂₅Ga₀.₂₅O₃ on β-Al₁.₂₅Ga₀.₇₅O₃(010)", "family": "junctions of β-Ga₂O₃'s alloys", "design": {"substrate": "beta-Al1.25Ga0.75O3", "face": "010", "first": "beta-Al1.25Ga0.75O3", "second": "beta-Al1.5In0.25Ga0.25O3"}, "junction": "β-Al₁.₂₅Ga₀.₇₅O₃/β-Al₁.₅In₀.₂₅Ga₀.₂₅O₃ on β-Al₁.₂₅Ga₀.₇₅O₃(010)", "structure": "β-gallia", "substrate": "β-Al₁.₂₅Ga₀.₇₅O₃", "face": "(010)", "method": {"program": "dft", "version": "0.2.0 for most permittivities and relaxations of superlattices", "settings": "PAW at 520 eV. Each layer is relaxed in r²SCAN as a strained bulk crystal. Its band edges are those of a dielectric-dependent hybrid, which is PBE0 with its share of exact exchange set once to the inverse of the layer's electronic permittivity in r²SCAN. r²SCAN adds the shifts from a finer k-mesh and from spin–orbit coupling. The potentials at the atoms of an r²SCAN superlattice line up the two layers, whose middles are held while the interfaces relax, and the barriers are the mean of its two interfaces'."}, "check_against_measurements": {"summary": "The barrier for electrons was compared with 10 measured junctions of β-(Al,Ga)₂O₃ on β-Ga₂O₃ (Bhuiyan et al., 2020, 2021 and 2023; Wakabayashi et al., 2018), each a valence offset from photoemission plus measured gaps, with up to 52% Al, which was rounded to eighths. Its mean error was 0.07 eV in a value and 0.12 eV in a change between two junctions, but nine of the ten come from one laboratory and are uncertain by 0.15 to 0.2 eV, and four are on (100), which isn't offered here since its calculated value depends by up to 0.2 eV on where the alloy's cell is cut. The barrier for holes, on which the type of alignment rests, failed its check, and the face's effect, alloys with In or more Al, other substrates and the gaps are unchecked.", "properties": {"barrier for electrons": {"bar": "met", "least_change_taken_as_resolved": "0.2 eV"}}, "failed": {"barrier for holes": "an error in a change of 0.133 eV, against a bar of 0.06 and 0.125 for predicting no change"}}, "warnings": "An alloy is one small ordered cell, the interfaces are undoped, and the atoms don't vibrate. Whether a layer could be grown, or would relax its strain, separate or take another structure, is untested.", "definitions": "The barrier for electrons is the second layer's conduction edge less the first's, and that for holes is the first's valence edge less the second's. Of the four methods, the last is the result, and the only one that the check against measurements speaks of. The substrate only sets the lattice in the plane. Strain is positive under tension, against a lattice that in an alloy is interpolated linearly between calculated ones.", "barriers_from_the_first_layer_into_the_second_eV": {"r²SCAN": {"electrons": -0.376, "holes": 0.113}, "HSE06": {"electrons": -0.417, "holes": 0.102}, "dielectric-dependent hybrid": {"electrons": -0.417, "holes": 0.123}, "that hybrid with spin–orbit coupling": {"electrons": -0.416, "holes": 0.123}}, "calculated_alignment": "staggered (type II)", "layers": [{"material": "β-Al₁.₂₅Ga₀.₇₅O₃", "is_an_ordered_model_of_an_alloy": true, "strains_along_the_cell_vectors_in_the_plane_percent": [0.0, 0.0], "principal_strains_in_the_plane_percent": [0.0, 0.0], "strain_along_the_growth_percent": -0.57, "mean_bonds_A": {"Al–O": 1.927, "Al–O in tetrahedra": 1.781, "Ga–O in tetrahedra": 1.835}, "electronic_permittivity_r2scan": 3.24, "share_of_exact_exchange": 0.308, "orbitals_of_the_edges_r2scan": {"valence": {"O 2p": 0.981, "Al 3p": 0.006, "Ga 4p": 0.006}, "conduction": {"O 2s": 0.307, "O 2p": 0.067, "Al 3s": 0.23, "Al 3p": 0.005, "Ga 4s": 0.38, "Ga 4p": 0.01}}, "gap_eV": {"r²SCAN": 4.235, "HSE06": 5.377, "dielectric-dependent hybrid": 6.737, "that hybrid with spin–orbit coupling": 6.737}, "structure_before_relaxing_A": {"symbols": ["O", "O", "O", "O", "O", "O", "O", "O", "O", "O", "O", "O", "Al", "Al", "Al", "Al", "Al", "Ga", "Ga", "Ga"], "cell": [[5.69, 0.0, 0.0], [-2.888699, 11.621361, 0.0], [0.0, 0.0, 2.958]], "positions": [[0.149265, 1.917525, 0.0], [2.703725, 2.010496, 0.0], [0.029535, 5.764195, 0.0], [2.771766, 5.857166, 0.0], [0.097576, 9.610866, 0.0], [2.652036, 9.703837, 0.0], [4.216115, 0.046485, 1.479], [1.541925, 3.800185, 1.479], [4.096386, 3.893156, 1.479], [-1.295085, 7.728205, 1.479], [1.259375, 7.821176, 1.479], [-1.414815, 11.574876, 1.479], [2.921182, 3.951263, 0.0], [-0.119882, 7.670099, 0.0], [1.324468, 1.859418, 1.479], [1.476833, 9.761944, 1.479], [4.263567, 1.045923, 0.0], [-1.462266, 10.575439, 0.0], [-0.017917, 4.764758, 1.479], [2.819217, 6.856603, 1.479]]}, "structure_after_relaxing_A": {"symbols": ["O", "O", "O", "O", "O", "O", "O", "O", "O", "O", "O", "O", "Al", "Al", "Al", "Al", "Al", "Ga", "Ga", "Ga"], "cell": [[5.69, 0.0, 0.0], [-2.888699, 11.621361, 0.0], [0.0, 0.0, 2.941221]], "positions": [[0.150549, 1.861105, 0.0], [2.727478, 1.99908, 0.0], [0.030215, 5.834666, 0.0], [2.775337, 5.778003, 0.0], [0.118045, 9.607314, 0.0], [2.59778, 9.730571, 0.0], [4.224219, 0.06163, 1.47061], [1.553228, 3.747979, 1.47061], [4.06484, 3.881593, 1.47061], [-1.25871, 7.746146, 1.47061], [1.246968, 7.859788, 1.47061], [-1.407403, 11.629872, 1.47061], [2.903118, 3.918399, 0.0], [-0.085425, 7.684966, 0.0], [1.33373, 1.841917, 1.47061], [1.442617, 9.802208, 1.47061], [4.267083, 1.048556, 0.0], [-1.47638, 10.563052, 0.0], [-0.021766, 4.75101, 1.47061], [2.827485, 6.865759, 1.47061]]}}, {"material": "β-Al₁.₅In₀.₂₅Ga₀.₂₅O₃", "is_an_ordered_model_of_an_alloy": true, "strains_along_the_cell_vectors_in_the_plane_percent": [-0.51, -1.04], "principal_strains_in_the_plane_percent": [-1.36, -0.38], "strain_along_the_growth_percent": 0.59, "mean_bonds_A": {"In–O": 2.118, "Al–O": 1.941, "Al–O in tetrahedra": 1.773, "Ga–O in tetrahedra": 1.82}, "electronic_permittivity_r2scan": 3.2, "share_of_exact_exchange": 0.312, "orbitals_of_the_edges_r2scan": {"valence": {"O 2p": 0.978, "Al 3p": 0.013}, "conduction": {"O 2s": 0.28, "O 2p": 0.119, "In 5s": 0.21, "Al 3s": 0.2, "Al 3p": 0.021, "Ga 4s": 0.162}}, "gap_eV": {"r²SCAN": 3.972, "HSE06": 5.063, "dielectric-dependent hybrid": 6.443, "that hybrid with spin–orbit coupling": 6.444}, "structure_before_relaxing_A": {"symbols": ["O", "O", "O", "O", "O", "O", "O", "O", "O", "O", "O", "O", "In", "Al", "Al", "Al", "Al", "Al", "Ga", "Al"], "cell": [[5.69, 0.0, 0.0], [-2.888699, 11.621361, 0.0], [0.0, 0.0, 3.004729]], "positions": [[0.149265, 1.917525, 0.0], [2.703725, 2.010496, 0.0], [0.029535, 5.764195, 0.0], [2.771766, 5.857166, 0.0], [0.097576, 9.610866, 0.0], [2.652036, 9.703837, 0.0], [4.216115, 0.046485, 1.502365], [1.541925, 3.800185, 1.502365], [4.096386, 3.893156, 1.502365], [-1.295085, 7.728205, 1.502365], [1.259375, 7.821176, 1.502365], [-1.414815, 11.574876, 1.502365], [2.921182, 3.951263, 0.0], [-0.119882, 7.670099, 0.0], [1.324468, 1.859418, 1.502365], [1.476833, 9.761944, 1.502365], [4.263567, 1.045923, 0.0], [-1.462266, 10.575439, 0.0], [-0.017917, 4.764758, 1.502365], [2.819217, 6.856603, 1.502365]]}, "structure_after_relaxing_A": {"symbols": ["O", "O", "O", "O", "O", "O", "O", "O", "O", "O", "O", "O", "In", "Al", "Al", "Al", "Al", "Al", "Ga", "Al"], "cell": [[5.69, 0.0, 0.0], [-2.888699, 11.621361, 0.0], [0.0, 0.0, 3.006726]], "positions": [[0.126576, 1.695355, 0.0], [2.650527, 1.798884, 0.0], [0.090534, 5.911208, 0.0], [2.817257, 6.12178, 0.0], [0.07926, 9.643077, 0.0], [2.624079, 9.744737, 0.0], [4.19678, 0.011341, 1.503363], [1.408071, 3.660106, 1.503363], [4.276733, 3.821657, 1.503363], [-1.235292, 7.779988, 1.503363], [1.28068, 7.917762, 1.503363], [-1.455391, 11.45367, 1.503363], [2.890786, 3.980568, 0.0], [-0.076581, 7.764045, 0.0], [1.266085, 1.68416, 1.503363], [1.452598, 9.807349, 1.503363], [4.226165, 0.94201, 0.0], [-1.487795, 10.538588, 0.0], [0.027445, 4.878456, 1.503363], [2.854489, 7.058875, 1.503363]]}}], "superlattice": {"thicknesses_A": {"β-Al₁.₂₅Ga₀.₇₅O₃": 10.3, "β-Al₁.₅In₀.₂₅Ga₀.₂₅O₃": 10.5}, "atoms_held": [2, 5, 9, 12, 16, 19, 22, 25, 29, 32, 36, 39, 44, 47, 50, 53, 58, 61, 64, 67, 71, 74, 78, 81, 85, 88, 93, 96, 100, 103, 107, 110, 113, 116, 121, 124, 127, 130, 135, 138], "structure_before_relaxing_A": {"symbols": ["O", "O", "O", "O", "O", "O", "O", "O", "O", "O", "O", "O", "O", "O", "O", "O", "O", "O", "O", "O", "O", "O", "O", "O", "O", "O", "O", "O", "O", "O", "O", "O", "O", "O", "O", "O", "O", "O", "O", "O", "O", "O", "Al", "Al", "Al", "Al", "Al", "Al", "Al", "Al", "Al", "Al", "Al", "Al", "Al", "Al", "Al", "Al", "Al", "Al", "Ga", "Ga", "Ga", "Ga", "Ga", "Ga", "Ga", "Ga", "Ga", "Ga", "O", "O", "O", "O", "O", "O", "O", "O", "O", "O", "O", "O", "O", "O", "O", "O", "O", "O", "O", "O", "O", "O", "O", "O", "O", "O", "O", "O", "O", "O", "O", "O", "O", "O", "O", "O", "O", "O", "O", "O", "O", "O", "In", "In", "In", "Al", "Al", "Al", "Al", "Al", "Al", "Al", "Al", "Al", "Al", "Al", "Al", "Al", "Al", "Al", "Al", "Al", "Al", "Ga", "Ga", "Ga", "Ga", "Al", "Al", "Al"], "cell": [[5.69, 0.0, 0.0], [-2.888699, 11.621361, 0.0], [0.0, 0.0, 20.817814]], "positions": [[0.150549, 1.861105, 0.0], [0.150549, 1.861105, 2.941221], [0.150549, 1.861105, 5.882442], [0.150549, 1.861105, 8.823663], [2.727478, 1.99908, 2.941221], [2.727478, 1.99908, 5.882442], [2.727478, 1.99908, 8.823663], [0.030215, 5.834666, 0.0], [0.030215, 5.834666, 2.941221], [0.030215, 5.834666, 5.882442], [0.030215, 5.834666, 8.823663], [2.775337, 5.778003, 2.941221], [2.775337, 5.778003, 5.882442], [2.775337, 5.778003, 8.823663], [0.118045, 9.607314, 0.0], [0.118045, 9.607314, 2.941221], [0.118045, 9.607314, 5.882442], [0.118045, 9.607314, 8.823663], [2.59778, 9.730571, 2.941221], [2.59778, 9.730571, 5.882442], [2.59778, 9.730571, 8.823663], [4.224219, 0.06163, 1.47061], [4.224219, 0.06163, 4.411831], [4.224219, 0.06163, 7.353052], [1.553228, 3.747979, 1.47061], [1.553228, 3.747979, 4.411831], [1.553228, 3.747979, 7.353052], [1.553228, 3.747979, 10.294273], [4.06484, 3.881593, 1.47061], [4.06484, 3.881593, 4.411831], [4.06484, 3.881593, 7.353052], [-1.25871, 7.746146, 1.47061], [-1.25871, 7.746146, 4.411831], [-1.25871, 7.746146, 7.353052], [-1.25871, 7.746146, 10.294273], [1.246968, 7.859788, 1.47061], [1.246968, 7.859788, 4.411831], [1.246968, 7.859788, 7.353052], [1.481296, 0.008511, 1.47061], [1.481296, 0.008511, 4.411831], [1.481296, 0.008511, 7.353052], [1.481296, 0.008511, 10.294273], [2.903118, 3.918399, 0.0], [2.903118, 3.918399, 2.941221], [2.903118, 3.918399, 5.882442], [2.903118, 3.918399, 8.823663], [-0.085425, 7.684966, 2.941221], [-0.085425, 7.684966, 5.882442], [-0.085425, 7.684966, 8.823663], [1.33373, 1.841917, 1.47061], [1.33373, 1.841917, 4.411831], [1.33373, 1.841917, 7.353052], [1.442617, 9.802208, 1.47061], [1.442617, 9.802208, 4.411831], [1.442617, 9.802208, 7.353052], [1.442617, 9.802208, 10.294273], [4.267083, 1.048556, 0.0], [4.267083, 1.048556, 2.941221], [4.267083, 1.048556, 5.882442], [4.267083, 1.048556, 8.823663], [-1.47638, 10.563052, 2.941221], [-1.47638, 10.563052, 5.882442], [-1.47638, 10.563052, 8.823663], [-0.021766, 4.75101, 1.47061], [-0.021766, 4.75101, 4.411831], [-0.021766, 4.75101, 7.353052], [2.827485, 6.865759, 1.47061], [2.827485, 6.865759, 4.411831], [2.827485, 6.865759, 7.353052], [2.827485, 6.865759, 10.294273], [0.126576, 1.695355, 11.797637], [0.126576, 1.695355, 14.804362], [0.126576, 1.695355, 17.811088], [2.650527, 1.798884, 11.797637], [2.650527, 1.798884, 14.804362], [2.650527, 1.798884, 17.811088], [2.650527, 1.798884, 0.0], [0.090534, 5.911208, 11.797637], [0.090534, 5.911208, 14.804362], [0.090534, 5.911208, 17.811088], [2.817257, 6.12178, 11.797637], [2.817257, 6.12178, 14.804362], [2.817257, 6.12178, 17.811088], [2.817257, 6.12178, 0.0], [0.07926, 9.643077, 11.797637], [0.07926, 9.643077, 14.804362], [0.07926, 9.643077, 17.811088], [2.624079, 9.744737, 11.797637], [2.624079, 9.744737, 14.804362], [2.624079, 9.744737, 17.811088], [2.624079, 9.744737, 0.0], [4.19678, 0.011341, 10.294274], [4.19678, 0.011341, 13.301], [4.19678, 0.011341, 16.307726], [4.19678, 0.011341, 19.314452], [1.408071, 3.660106, 13.301], [1.408071, 3.660106, 16.307726], [1.408071, 3.660106, 19.314452], [4.276733, 3.821657, 10.294274], [4.276733, 3.821657, 13.301], [4.276733, 3.821657, 16.307726], [4.276733, 3.821657, 19.314452], [-1.235292, 7.779988, 13.301], [-1.235292, 7.779988, 16.307726], [-1.235292, 7.779988, 19.314452], [1.28068, 7.917762, 10.294274], [1.28068, 7.917762, 13.301], [1.28068, 7.917762, 16.307726], [1.28068, 7.917762, 19.314452], [-1.455391, 11.45367, 13.301], [-1.455391, 11.45367, 16.307726], [-1.455391, 11.45367, 19.314452], [2.890786, 3.980568, 11.797637], [2.890786, 3.980568, 14.804362], [2.890786, 3.980568, 17.811088], [-0.076581, 7.764045, 11.797637], [-0.076581, 7.764045, 14.804362], [-0.076581, 7.764045, 17.811088], [-0.076581, 7.764045, 0.0], [1.266085, 1.68416, 10.294274], [1.266085, 1.68416, 13.301], [1.266085, 1.68416, 16.307726], [1.266085, 1.68416, 19.314452], [1.452598, 9.807349, 13.301], [1.452598, 9.807349, 16.307726], [1.452598, 9.807349, 19.314452], [4.226165, 0.94201, 11.797637], [4.226165, 0.94201, 14.804362], [4.226165, 0.94201, 17.811088], [-1.487795, 10.538588, 11.797637], [-1.487795, 10.538588, 14.804362], [-1.487795, 10.538588, 17.811088], [-1.487795, 10.538588, 0.0], [0.027445, 4.878456, 10.294274], [0.027445, 4.878456, 13.301], [0.027445, 4.878456, 16.307726], [0.027445, 4.878456, 19.314452], [2.854489, 7.058875, 13.301], [2.854489, 7.058875, 16.307726], [2.854489, 7.058875, 19.314452]]}, "structure_after_relaxing_A": {"symbols": ["O", "O", "O", "O", "O", "O", "O", "O", "O", "O", "O", "O", "O", "O", "O", "O", "O", "O", "O", "O", "O", "O", "O", "O", "O", "O", "O", "O", "O", "O", "O", "O", "O", "O", "O", "O", "O", "O", "O", "O", "O", "O", "Al", "Al", "Al", "Al", "Al", "Al", "Al", "Al", "Al", "Al", "Al", "Al", "Al", "Al", "Al", "Al", "Al", "Al", "Ga", "Ga", "Ga", "Ga", "Ga", "Ga", "Ga", "Ga", "Ga", "Ga", "O", "O", "O", "O", "O", "O", "O", "O", "O", "O", "O", "O", "O", "O", "O", "O", "O", "O", "O", "O", "O", "O", "O", "O", "O", "O", "O", "O", "O", "O", "O", "O", "O", "O", "O", "O", "O", "O", "O", "O", "O", "O", "In", "In", "In", "Al", "Al", "Al", "Al", "Al", "Al", "Al", "Al", "Al", "Al", "Al", "Al", "Al", "Al", "Al", "Al", "Al", "Al", "Ga", "Ga", "Ga", "Ga", "Al", "Al", "Al"], "cell": [[5.69, 0.0, 0.0], [-2.888699, 11.621361, 0.0], [0.0, 0.0, 20.817814]], "positions": [[0.153823, 1.779157, -0.023052], [0.160599, 1.83579, 2.920911], [0.150549, 1.861105, 5.882442], [0.159071, 1.781209, 8.828935], [2.726877, 1.991411, 2.927731], [2.727478, 1.99908, 5.882442], [2.722594, 1.964944, 8.81552], [0.053749, 5.877582, 0.013564], [0.028965, 5.838402, 2.942], [0.030215, 5.834666, 5.882442], [0.053264, 5.881098, 8.798308], [2.762848, 5.787921, 2.919928], [2.775337, 5.778003, 5.882442], [2.7764, 5.796889, 8.871607], [0.069874, 9.627444, -0.024025], [0.115403, 9.606512, 2.937559], [0.118045, 9.607314, 5.882442], [0.119471, 9.615366, 8.818897], [2.595904, 9.741591, 2.935295], [2.59778, 9.730571, 5.882442], [2.591752, 9.718003, 8.835875], [4.211513, 0.052474, 1.464052], [4.224219, 0.06163, 4.411831], [4.223566, 0.053778, 7.345759], [1.542067, 3.744993, 1.462019], [1.553228, 3.747979, 4.411831], [1.548495, 3.743515, 7.345997], [1.497053, 3.699741, 10.170238], [4.048177, 3.911491, 1.486947], [4.06484, 3.881593, 4.411831], [4.064727, 3.890313, 7.32233], [-1.267723, 7.743285, 1.459062], [-1.25871, 7.746146, 4.411831], [-1.264751, 7.74969, 7.352553], [-1.236133, 7.781988, 10.303629], [1.248519, 7.877828, 1.447139], [1.246968, 7.859788, 4.411831], [1.249332, 7.864051, 7.352282], [1.479041, -0.052214, 1.387995], [1.481296, 0.008511, 4.411831], [1.483778, -0.012408, 7.366295], [1.452781, -0.083201, 10.3818], [2.881689, 3.919525, 0.039644], [2.894044, 3.920512, 2.948998], [2.903118, 3.918399, 5.882442], [2.89268, 3.902183, 8.761645], [-0.092183, 7.692952, 2.934339], [-0.085425, 7.684966, 5.882442], [-0.083891, 7.718464, 8.817812], [1.338386, 1.798712, 1.441924], [1.33373, 1.841917, 4.411831], [1.333389, 1.815822, 7.360349], [1.451085, 9.804979, 1.449221], [1.442617, 9.802208, 4.411831], [1.443982, 9.802885, 7.353134], [1.443648, 9.807165, 10.323176], [4.253546, 1.017066, -0.022288], [4.267692, 1.036683, 2.933357], [4.267083, 1.048556, 5.882442], [4.258225, 1.020222, 8.827958], [-1.475217, 10.573026, 2.918348], [-1.47638, 10.563052, 5.882442], [-1.48367, 10.552607, 8.850931], [-0.029396, 4.764298, 1.466097], [-0.021766, 4.75101, 4.411831], [-0.023547, 4.760121, 7.353304], [2.818403, 6.855807, 1.424445], [2.827485, 6.865759, 4.411831], [2.824921, 6.86139, 7.366271], [2.834542, 6.954013, 10.312223], [0.122243, 1.768231, 11.800792], [0.126576, 1.695355, 14.804362], [0.125673, 1.740551, 17.819992], [2.664073, 1.819699, 11.804386], [2.650527, 1.798884, 14.804362], [2.658135, 1.812865, 17.812485], [2.718401, 1.966559, -0.009661], [0.047126, 5.860679, 11.767467], [0.090534, 5.911208, 14.804362], [0.055629, 5.85857, 17.849709], [2.795022, 6.052128, 11.906091], [2.817257, 6.12178, 14.804362], [2.799103, 6.091405, 17.771064], [2.774427, 5.838405, -0.125191], [0.076508, 9.641221, 11.801677], [0.07926, 9.643077, 14.804362], [0.071431, 9.62723, 17.830181], [2.623641, 9.755756, 11.807512], [2.624079, 9.744737, 14.804362], [2.619212, 9.762988, 17.812126], [2.62721, 9.769237, -0.025201], [4.208378, 0.035038, 10.298621], [4.201701, 0.016255, 13.297887], [4.19678, 0.011341, 16.307726], [4.198125, 0.033123, 19.321493], [1.430886, 3.662268, 13.280772], [1.408071, 3.660106, 16.307726], [1.487836, 3.696012, 19.444763], [4.175831, 3.848669, 10.089247], [4.283949, 3.805521, 13.292237], [4.276733, 3.821657, 16.307726], [4.159804, 3.852472, 19.51955], [-1.235285, 7.783999, 13.301509], [-1.235292, 7.779988, 16.307726], [-1.273434, 7.731623, 19.318567], [1.23753, 7.898232, 10.319478], [1.274845, 7.916842, 13.300157], [1.28068, 7.917762, 16.307726], [1.284643, 7.88326, 19.317475], [-1.457485, 11.47157, 13.313407], [-1.455391, 11.45367, 16.307726], [-1.43926, 11.498205, 19.296058], [2.937423, 3.964904, 11.742548], [2.890786, 3.980568, 14.804362], [2.9155, 3.975439, 17.863243], [-0.081511, 7.735351, 11.802489], [-0.076581, 7.764045, 14.804362], [-0.089897, 7.731329, 17.828213], [-0.094846, 7.719374, -0.018258], [1.298476, 1.7583, 10.317794], [1.27144, 1.710501, 13.309768], [1.266085, 1.68416, 16.307726], [1.299505, 1.739602, 19.311388], [1.447966, 9.808332, 13.301284], [1.452598, 9.807349, 16.307726], [1.450004, 9.802031, 19.311213], [4.241836, 0.960164, 11.804681], [4.226165, 0.94201, 14.804362], [4.236425, 0.948609, 17.811149], [-1.485124, 10.543192, 11.82608], [-1.487795, 10.538588, 14.804362], [-1.485375, 10.543517, 17.812838], [-1.481788, 10.552749, -0.042578], [0.013547, 4.80477, 10.259386], [0.039149, 4.865007, 13.299051], [0.027445, 4.878456, 16.307726], [0.002652, 4.804684, 19.365255], [2.853081, 7.065889, 13.329117], [2.854489, 7.058875, 16.307726], [2.831836, 6.951617, 19.306197]]}}, "run_times": ["r²SCAN relaxation of a strained layer in the DFT code, 2 runs (20 atoms): 28 to 29 s each on 16 vCPUs (AMD EPYC).", "r²SCAN bands and permittivity of a strained layer in the DFT code, 2 runs (20 atoms): 64 to 115 s each on 16 vCPUs (AMD EPYC, Intel Xeon).", "r²SCAN, HSE06, dielectric-dependent hybrid and spin–orbit levels of a strained layer in the DFT code, 2 runs (20 atoms): 69 to 102 s each on 16 vCPUs (AMD EPYC, Intel Xeon).", "r²SCAN relaxation of the superlattice (140 atoms): 63 s on 16 vCPUs (AMD EPYC)."]}